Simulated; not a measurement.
{"material": "amorphous Ni₄₆Fe₃₈B₁₆", "nominal_atomic_percent": {"B": 16.0, "Fe": 38.0, "Ni": 46.0}, "how_its_cells_were_made": "The learned potential PET-OMat-S 1.0 cooled 4 melts of about 100 atoms (starting temperature 2700 to 2900 K) at 73 to 79 K/ps, with its pressure corrected to DFT's, to 45% of their starting temperature, and then to 300 K in a few ps. VASP, in r²SCAN at one k-point, with collinear spin from a ferromagnetic start, then relaxed each glass's atoms and volume at 0 K. So fast a quench leaves more disorder than a real glass has, and the composition may really crystallise or unmix.", "cell": "Number 1 of 4. One cell's values scatter about the glass's.", "atoms_in_the_cell": {"B": 16, "Fe": 38, "Ni": 46}, "structure": {"method": "A learned potential's quench, relaxed in r²SCAN by VASP.", "cubic_cell_side_angstrom": 10.123, "positions_angstrom": {"B": [[7.69, 4.82, 4.29], [0.3, 5.5, 2.5], [4.24, 2.15, 1.03], [9.42, 2.31, 1.25], [4.23, 4.96, 4.84], [4.49, 0.87, 4.01], [5.46, 4.23, 8.44], [0.49, 3.58, 4.91], [8.82, 3.29, 10.0], [1.71, 4.71, 9.88], [3.22, 2.69, 6.71], [1.31, 9.84, 7.79], [5.49, 8.25, 0.94], [4.28, 9.32, 0.01], [0.74, 8.12, 9.92], [9.71, 6.66, 6.77]], "Fe": [[4.6, 8.88, 4.52], [3.98, 7.04, 8.06], [5.41, 2.36, 7.14], [7.59, 4.52, 7.64], [6.08, 5.99, 9.32], [7.58, 7.32, 0.81], [0.85, 2.45, 9.68], [5.42, 3.77, 0.6], [7.99, 8.46, 7.02], [5.55, 6.0, 1.55], [3.79, 7.39, 2.82], [6.57, 0.08, 3.47], [0.27, 4.13, 1.11], [6.09, 6.39, 6.9], [4.43, 0.18, 8.23], [0.19, 5.63, 4.59], [8.48, 8.5, 3.15], [8.61, 8.91, 9.33], [1.57, 3.72, 3.09], [0.78, 2.35, 6.64], [7.74, 1.84, 6.57], [6.89, 2.78, 9.06], [2.06, 8.94, 1.51], [1.96, 8.01, 4.64], [1.83, 6.44, 6.6], [5.4, 8.69, 6.82], [9.75, 1.7, 4.53], [4.01, 2.71, 9.0], [9.15, 3.6, 3.07], [1.01, 1.36, 1.94], [6.59, 4.14, 2.76], [5.63, 1.03, 0.01], [7.17, 9.73, 1.13], [2.83, 8.76, 6.73], [6.18, 7.95, 2.78], [0.95, 10.01, 5.78], [4.42, 2.87, 4.76], [2.04, 1.89, 4.67]], "Ni": [[8.44, 6.61, 8.52], [6.88, 8.05, 5.02], [0.7, 0.09, 9.6], [6.05, 0.5, 5.69], [9.19, 2.79, 8.08], [0.35, 8.14, 7.86], [9.91, 4.83, 9.09], [1.72, 6.51, 9.11], [4.57, 9.84, 1.99], [8.65, 1.12, 9.88], [5.5, 2.03, 2.58], [9.89, 6.6, 0.66], [3.85, 7.35, 0.36], [9.76, 7.97, 5.25], [7.84, 4.89, 0.62], [0.38, 9.74, 3.53], [7.44, 2.5, 1.3], [3.76, 5.1, 9.5], [2.71, 3.41, 0.91], [0.58, 7.39, 2.84], [2.99, 0.83, 0.29], [2.47, 5.82, 3.93], [2.05, 3.97, 8.05], [6.3, 4.14, 5.6], [3.21, 1.91, 2.68], [8.41, 10.02, 5.11], [9.73, 9.08, 1.26], [8.36, 6.08, 2.87], [8.73, 0.9, 2.52], [7.29, 2.26, 4.18], [3.67, 0.74, 5.95], [5.99, 8.41, 9.15], [2.16, 5.81, 1.45], [2.54, 8.81, 9.13], [4.2, 4.63, 6.92], [4.02, 6.81, 5.55], [0.1, 4.75, 6.83], [8.72, 3.68, 5.53], [8.12, 6.11, 5.72], [6.93, 0.32, 8.17], [5.86, 6.0, 4.11], [9.44, 0.35, 7.53], [4.1, 4.4, 2.81], [2.73, 9.93, 3.63], [2.29, 4.14, 5.57], [2.33, 1.32, 8.02]]}}, "density": {"method": "The volume that VASP's r²SCAN gave after the learned potential's quench.", "known_error": "Against 31 measured amorphous metals it was 3% high on average, and its root-mean-square error in a change was 9%.", "g_per_cm3": 8.0}}